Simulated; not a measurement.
{"film": "amorphous InGaZnO₄ of low density (5.24 g/cm³)", "defect": "one added H", "method": "Plane-wave PAW DFT in VASP 6.6.1, with the potentials In_d, Ga_d_GW, Zn, O and H, at 450 eV, in a periodic amorphous cell of about 72 metal atoms, made self-consistent at the one k-point (¼, ¼, ¼). Each run begins with a rough one in PBEsol, which in a charged cell gives a BRMIX warning, as it starts from neutral atoms. Every run is a single point at a structure that r²SCAN relaxed in our DFT code, in a cell that a learned potential had quenched. A defect's structure is a minimum from a search about one site. It needn't be the lowest there, nor its charge the stable one. The cell has one defect for about 100 O, and a uniform background cancels any charge. Its O are matched to the perfect film's by the least movement, which also names any vacant site, and a distance from the defect is from the nearest of that site and its H. The O K edge is the absorption of X-rays by one O's 1s electron, in the dipole approximation, as the mean of three polarisations. The cell is made self-consistent, without spin, with a whole 1s electron or half of one taken from that O and from the cell, in the meta-GGA r²SCAN or LAK. With that density held, the empty levels are found at four special k-points. A line's energy is its level, plus the cost in total energy of the whole hole in the same functional, plus one constant for each method, which puts crystalline ZnO's highest peak at 537.6 eV, the median of seven published spectra, which span 1.1 eV. Lines are Gaussians, 1 eV wide at half height, and there are no vibrations or excitations of a second electron. Everything is for 528 to 548 eV. The edge is where the cross-section first reaches 0.25 Mb, the mean energy is weighted by it, and a peak is a maximum that stands out by 3% of the highest. An initial-state shift is the depth of r²SCAN's 1s level with no hole, less the mean in the perfect cell. For that, the levels of the half of the atoms that lie furthest from the defect are aligned with the perfect cell's. The O is the hydroxyl's, or at a vacancy the one within 4 Å whose level the vacancy changes most, up or down. It's compared with the O at the same site of the perfect film. A film's spectrum would be the mean over all its O. The initial-state shifts aren't corrected for the charged defect's periodic images or background. In, Ga and Zn count as bonded to O within 2.65, 2.35 and 2.5 Å, and to H within 2.45, 2.2 and 2.25, and H to O within 1.3.", "film's_making": "The film is modelled by 8 cubic, periodic and stoichiometric cells of 168 atoms, with no surface and no hydrogen of their own. A learned potential cooled each from a melt, at 10 K/ps from 1,900 to 700 K, in a swollen box that it then released, which left it less dense, with wider voids. r²SCAN relaxed the cells to zero pressure, though a cube keeps a shear stress of about 1 GPa, and aged them: it put a vacancy (neutral, and +2) or a proton at each O, or a hydride beside each metal atom, relaxed, undid that and relaxed again, and kept any form that was over 0.04 eV lower with no O–O or metal–metal bond. A wider search can still find lower ones. A sputtered or ALD film isn't made so, and its structure may differ.", "known_errors": "At three sites in r²SCAN with a whole hole, a 3×3×3 mesh in place of the four k-points changed the cross-section by 1% on average, and moved the edge and peaks by at most 0.1 eV, though a faint peak can come or go. No larger cell was tried, and no second code has repeated a spectrum.", "lab_check": "Six measured peaks of crystalline β-Ga₂O₃, In₂O₃ and Mg(OH)₂ were compared with our nearest ones. On the scale that we had fixed beforehand, from the highest peaks of ZnO and MgO, r²SCAN's with a whole hole were 1.0 eV off on average, or 30% of the peaks' spacing, which misses our bar of 15%. That matched different peaks of MgO, so after seeing the spectra we set the scale here on ZnO alone. On it the miss is 0.5 eV (15%) with a whole hole in either functional, which is no fresh test. Half a hole does as well on the oxides, but gives no separate first peak in the hydroxide. The heights weren't checked, and we found no measured spectrum of a film like these or of a defect.", "series": "O K edges: added H atoms in amorphous InGaZnO₄ of low density (5.24 g/cm³)", "cell": {"name": "cell 8, site 78", "atoms_with_no_defect": "In24 Ga24 Zn24 O96", "side_Å": 13.34, "film's_density_g/cm³": 5.24}, "charge": "+1", "hydrogen_is": "a hydroxyl", "atoms_within_4_Å_of_the_defect_or_described_below,_by_their_numbers_in_this_cell,_xyz_in_Å": "H 168: 0.00 0.00 0.00; O 84: -0.47 0.81 -0.25; Ga 30: -0.07 2.25 0.98; O 112: 0.36 1.14 2.42; Zn 66: 0.79 1.22 -2.30; O 78: 2.16 0.02 -1.71; O 116: -2.33 -1.51 -0.46; O 122: -0.24 -2.33 1.57; In 12: -2.75 0.73 0.38; O 147: -0.35 -0.49 -2.89; Ga 37: -1.93 -0.81 -2.11; In 15: -0.44 -0.78 2.87; O 134: 0.58 -2.87 -0.97; Zn 64: 1.32 -1.63 -2.28; Zn 50: -1.19 -3.08 0.11; O 129: -2.35 -0.03 2.34; In 6: 1.73 -2.73 1.06; O 151: -1.85 2.73 1.05; O 98: -2.93 0.79 -1.80; Ga 43: 3.54 -0.09 -0.52; O 149: 1.13 3.42 0.21; O 166: 3.33 -1.72 0.29; O 133: 3.52 1.49 0.42; O 115: -0.46 2.52 -2.87", "about_this_form": ["A wider search in r²SCAN has since found a lower form at this site and charge."], "O": "atom 84", "is": "a hydroxyl's O", "neighbours_(and_how_many_O_each_metal_has)": "Ga at 1.93 Å (4 O), In at 2.36 Å (6 O), Zn at 2.44 Å (5 O); H at 0.967 Å", "from_the_defect_Å": 0.97, "in_the_perfect_film": "Ga at 1.85 Å (4 O), Zn at 1.98 Å (4 O), In at 2.17 Å (6 O)", "moved_from_there_Å": 0.1, "initial-state_shift_in_r²SCAN_eV": 1.23, "of_which_the_change_from_the_perfect_film_eV": 1.69, "absorption_in_the_perfect_film": {"cross-section_in_Mb_at_every_0.5_eV_from_528_eV": {"r²SCAN, whole hole": "0.00 0.00 0.00 0.00 0.01 0.05 0.12 0.27 0.49 0.58 0.57 0.57 0.61 0.69 0.74 0.74 0.72 0.77 1.00 1.19 1.05 0.87 0.75 0.72 0.67 0.54 0.44 0.39 0.34 0.31 0.31 0.30 0.29 0.30 0.31 0.31 0.29 0.29 0.32 0.33 0.33", "r²SCAN, half a hole": "0.00 0.00 0.00 0.01 0.04 0.08 0.18 0.33 0.45 0.49 0.51 0.56 0.64 0.69 0.71 0.69 0.69 0.75 0.99 1.28 1.29 1.12 1.02 1.07 0.99 0.78 0.67 0.55 0.45 0.41 0.39 0.36 0.36 0.37 0.37 0.35 0.34 0.36 0.36 0.37 0.37", "LAK, whole hole": "0.00 0.00 0.00 0.00 0.02 0.05 0.13 0.30 0.49 0.55 0.55 0.57 0.62 0.68 0.73 0.74 0.68 0.73 0.96 1.15 1.01 0.84 0.73 0.70 0.64 0.50 0.42 0.39 0.34 0.31 0.30 0.29 0.28 0.29 0.31 0.30 0.28 0.29 0.32 0.32 0.32"}, "peaks_in_eV_(and_Mb)": {"r²SCAN, whole hole": "537.5 (1.19)", "r²SCAN, half a hole": "537.7 (1.33), 539.6 (1.08)", "LAK, whole hole": "535.3 (0.75), 537.5 (1.15)"}, "edge_eV": {"r²SCAN, whole hole": 531.45, "r²SCAN, half a hole": 531.25, "LAK, whole hole": 531.39}, "mean_energy_eV": {"r²SCAN, whole hole": 538.36, "r²SCAN, half a hole": 538.7, "LAK, whole hole": 538.33}}, "absorption_with_the_defect": {"cross-section_in_Mb_at_every_0.5_eV_from_528_eV": {"r²SCAN, whole hole": "0.00 0.00 0.00 0.00 0.00 0.00 0.00 0.00 0.01 0.07 0.18 0.38 0.82 1.13 1.11 1.05 0.94 0.86 0.80 0.81 0.84 0.89 1.01 1.05 0.91 0.72 0.61 0.59 0.58 0.49 0.40 0.33 0.32 0.31 0.34 0.36 0.32 0.32 0.37 0.42 0.41", "r²SCAN, half a hole": "0.00 0.00 0.00 0.00 0.00 0.00 0.00 0.00 0.02 0.05 0.11 0.24 0.43 0.54 0.66 0.85 0.97 1.00 0.91 0.84 0.87 1.00 1.18 1.30 1.18 0.97 0.88 0.93 0.87 0.69 0.52 0.46 0.41 0.41 0.42 0.38 0.35 0.38 0.44 0.47 0.46", "LAK, whole hole": "0.00 0.00 0.00 0.00 0.00 0.00 0.00 0.00 0.02 0.10 0.25 0.47 0.91 1.12 1.05 0.98 0.86 0.80 0.78 0.82 0.83 0.83 0.92 1.01 0.93 0.72 0.59 0.56 0.56 0.49 0.40 0.34 0.33 0.31 0.32 0.35 0.32 0.30 0.35 0.41 0.39"}, "peaks_in_eV_(and_Mb)": {"r²SCAN, whole hole": "534.6 (1.14), 539.3 (1.06), 545.4 (0.36)", "r²SCAN, half a hole": "536.4 (1.00), 539.5 (1.30), 541.6 (0.93)", "LAK, whole hole": "534.5 (1.12), 539.5 (1.01), 545.5 (0.35)"}, "edge_eV": {"r²SCAN, whole hole": 533.24, "r²SCAN, half a hole": 533.54, "LAK, whole hole": 533.01}, "mean_energy_eV": {"r²SCAN, whole hole": 539.13, "r²SCAN, half a hole": 539.88, "LAK, whole hole": 539.07}}, "change_from_the_perfect_film_eV": {"edge": {"r²SCAN, whole hole": 1.8, "r²SCAN, half a hole": 2.29, "LAK, whole hole": 1.62}, "mean energy": {"r²SCAN, whole hole": 0.77, "r²SCAN, half a hole": 1.17, "LAK, whole hole": 0.73}}, "run_times": ["r²SCAN ground state, with core levels and field gradients, in VASP, 2 runs (168 to 169 atoms): 573 to 863 s each on 16 vCPUs (AMD EPYC).", "r²SCAN single point with a core hole, and its absorption at that density, in VASP, 2 runs (168 to 169 atoms): 2,668 to 3,212 s each on 16 vCPUs (AMD EPYC, Intel Xeon).", "r²SCAN single point with half a core hole, and its absorption at that density, in VASP, 2 runs (168 to 169 atoms): 1,860 to 3,868 s each on 16 vCPUs (AMD EPYC).", "LAK single point with a core hole, and its absorption at that density, in VASP, 2 runs (168 to 169 atoms): 2,338 to 2,868 s each on 16 vCPUs (AMD EPYC).", "LAK ground state, with core levels and field gradients, in VASP, 2 runs (168 to 169 atoms): 772 to 1,149 s each on 16 vCPUs (Intel Xeon)."]}